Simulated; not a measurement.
{"material": "an amorphous solid of 50.0% SiO₂, 50.0% Na₂O by moles", "nominal_atomic_percent": {"Na": 33.33, "O": 50.0, "Si": 16.67}, "how_its_cells_were_made": "The learned potential PET-MAD-S 1.6 cooled 6 melts of about 102 atoms (starting temperature 2900 to 4000 K) at 64 to 87 K/ps, with its pressure corrected to DFT's, to 45% of their starting temperature, and then to 300 K in a few ps. VASP, in r²SCAN+rVV10 without spin, then relaxed each glass's atoms and volume at 0 K. Springs kept the hot anions from pairing. So fast a quench leaves more disorder than a real glass has, and the composition may really crystallise or unmix.", "cell": "Number 2 of 6. One cell's values scatter about the glass's.", "atoms_in_the_cell": {"Na": 34, "O": 51, "Si": 17}, "structure": {"method": "A learned potential's quench, last relaxed in r²SCAN+rVV10 by our DFT code.", "cubic_cell_side_angstrom": 11.19, "positions_angstrom": {"Na": [[2.73, 3.17, 1.05], [2.02, 7.53, 1.88], [10.2, 1.64, 5.65], [5.85, 9.18, 1.71], [8.17, 8.52, 5.83], [1.89, 5.12, 3.58], [6.95, 10.84, 7.5], [0.71, 1.19, 8.61], [10.15, 7.9, 1.11], [8.36, 9.67, 3.18], [8.59, 10.69, 0.43], [5.63, 8.38, 8.53], [2.78, 0.7, 5.34], [8.21, 8.55, 10.14], [9.24, 3.35, 7.97], [6.59, 2.23, 9.23], [9.85, 9.42, 8.04], [8.44, 6.49, 8.26], [8.09, 4.78, 4.13], [4.53, 3.56, 3.86], [3.35, 0.31, 8.23], [3.5, 0.18, 2.44], [7.79, 6.93, 2.53], [6.35, 7.39, 0.16], [0.86, 2.0, 3.1], [3.34, 3.42, 8.94], [0.48, 6.42, 9.9], [3.5, 8.71, 10.71], [0.21, 10.46, 2.44], [6.9, 4.45, 6.82], [5.26, 7.52, 4.8], [2.45, 8.64, 4.6], [3.86, 5.75, 10.75], [5.77, 4.05, 1.39]], "O": [[7.76, 1.92, 6.96], [10.73, 11.17, 7.02], [9.46, 5.48, 1.73], [0.64, 0.04, 4.58], [9.74, 3.77, 0.13], [3.71, 4.95, 1.9], [9.42, 0.42, 2.28], [7.36, 2.2, 2.07], [4.71, 2.09, 2.02], [3.8, 11.04, 0.02], [5.99, 0.68, 5.41], [3.49, 9.18, 8.46], [2.33, 7.34, 6.91], [9.18, 5.05, 6.33], [5.26, 3.91, 10.23], [6.49, 3.31, 5.01], [9.1, 7.54, 4.13], [4.06, 10.36, 4.32], [10.79, 8.88, 5.62], [2.44, 5.64, 9.05], [6.31, 0.66, 0.3], [2.57, 4.74, 6.52], [5.95, 6.38, 9.42], [3.42, 6.91, 3.66], [0.83, 8.65, 8.66], [7.32, 5.17, 0.16], [0.31, 5.72, 7.51], [7.57, 4.3, 8.9], [2.41, 2.94, 4.55], [9.5, 6.37, 10.34], [1.15, 8.31, 0.05], [5.39, 0.43, 9.02], [6.09, 11.16, 2.82], [5.87, 6.0, 3.08], [6.54, 9.35, 4.63], [1.68, 0.68, 1.37], [7.99, 8.63, 1.22], [7.79, 8.69, 7.92], [1.84, 9.9, 6.54], [0.23, 3.69, 5.9], [2.36, 1.93, 10.23], [2.16, 2.15, 7.11], [10.2, 9.69, 10.31], [4.37, 7.41, 1.24], [0.7, 4.07, 1.88], [9.68, 3.05, 2.83], [0.38, 8.22, 3.18], [0.06, 6.23, 4.94], [5.74, 9.43, 10.57], [8.33, 1.48, 4.43], [1.46, 10.73, 10.09]], "Si": [[10.75, 5.21, 6.13], [6.03, 1.26, 1.8], [5.63, 10.63, 4.37], [10.34, 4.03, 1.68], [6.45, 4.93, 9.87], [0.34, 10.36, 5.9], [1.98, 5.87, 7.55], [7.1, 1.92, 5.49], [10.65, 7.72, 4.39], [0.56, 9.35, 10.18], [8.71, 1.7, 2.85], [2.17, 8.77, 7.71], [2.29, 0.59, 11.08], [8.94, 5.25, 0.12], [1.9, 3.3, 6.02], [4.38, 6.32, 2.48], [5.31, 10.95, 10.46]]}}, "density": {"method": "The volume that VASP's r²SCAN+rVV10 gave after the learned potential's quench.", "known_error": "It was 4% from the measured density (root mean square) in 45 oxide glasses and dense films.", "g_per_cm3": 2.46}, "thermal_conductivity": {"method": "Calculated by the harmonic theory of Allen and Feldman, in r²SCAN+rVV10 without spin, by our plane-wave PAW DFT code. That relaxed the cell's atoms again at its volume, to 0.003 eV/Å, and found its force constants by perturbation theory, at 500 eV and Γ. They were interpolated to 4×4×4 wavevectors, with the long-ranged forces of the Born charges. A mode's diffusivity sums its couplings to the others by the heat flux, and we gave that sum's delta function a Gaussian's standard deviation of 0.97 meV, which is four spacings of the lower half of the modes. The modes have Bose–Einstein statistics, and the structure is frozen at every temperature. Anharmonicity, the long free paths of sound waves, any electrons' heat and a film's interfaces are left out.", "known_error": "It usually reads low, and it failed its check on films. For about 55 bulk oxide glasses at room temperature, it gave a median 0.8 of the measured value, and 0.65 to 1.1 for eight in ten. About a quarter of those were measured as diffusivities, which we multiplied by our own heat capacities. For 19 oxide and nitride films the median was 0.8 too, but that range was 0.5 to 1.6, and it predicted the changes between one laboratory's films no better than assuming none. In–Zn and In–Ga–Zn oxides read 0.45 to 0.75, and no oxide of Hf or Zr could be checked. Other temperatures are nearly unchecked, and the cold values can be much lower still, as Si₃N₄'s was at 100 K.", "cautions": ["Some of these results are doubtful; see the notes after them."], "at_300_k_w_per_m_k": 0.724, "along_x_y_and_z_at_300_k_w_per_m_k": [0.687, 0.781, 0.703], "by_temperature_w_per_m_k": {"100 K": 0.456, "150 K": 0.58, "200 K": 0.65, "250 K": 0.694, "300 K": 0.724, "400 K": 0.763, "500 K": 0.786, "600 K": 0.801}, "notes_on_the_results": {"cautions": ["In this cell, some interpolated modes away from Γ are imaginary, and are left out."]}}, "dielectric_response": {"method": "Perturbation theory in r²SCAN+rVV10 by our DFT code, on a shifted 2×2×2 mesh, with the ions' part from the harmonic modes at Γ. One soft mode can dominate that part in a cell.", "known_error": "These weren't themselves checked against measurements. In 356 oxide cells both constants were a median 2% above those of a method in VASP, whose static constant erred by about 25% against measured oxides. That one was 1.6 to 1.8 times too high for five of nine films with much La or Zr, and only 0.4 to 0.6 of the four highest measured constants, those of Nb₂O₅, SrTa₂O₆, LaLuO₃ and a bismuth borate.", "electronic_dielectric_constant": 2.31, "static_dielectric_constant": 8.2, "mean_born_charges_e": {"Na": 1.01, "O": -1.6, "Si": 2.77}}, "run_times": ["r²SCAN+rVV10 relaxation, perturbation theory with a field and Allen–Feldman sums in our DFT code (102 atoms): 599 s on 16 vCPUs (AMD EPYC)."]}